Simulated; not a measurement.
{"formula": "BaAg2GeSeS3", "space_group": "P1", "property": "surface energy and band edges", "of": {"face": "(1 1 -1)", "terminations": ["Ag, with 2 S at 0.21 Å beneath it as cut", "Ag, with SeS at 0.35 Å beneath it as cut"]}, "method": {"name": "r²SCAN+rVV10 on a slab, with HSE06 for the band edges that are marked so", "program": "dft", "known_error": "In our tests on ten faces, ionisation energies were on average 0.4 eV off in HSE06 and 0.8 in r²SCAN, and up to 1.1 and 1.7 too low (MgO), and seven faces' affinities 0.3 and 0.4 eV off on average, and up to 0.9 and 1.2; the surface energy is untested."}, "notes": ["The cut breaks 6.3 Ag–S (2.72 to 2.82 Å), 6.3 Ba–S (3.28 to 3.35 Å), 2.1 Ag–Se (2.88 Å) and 2.1 Ba–Se (3.32 Å) bonds per nm², for the two new faces together.", "The slab's two sides differ, so its energy and stress are their means, and any pair of numbers is in the order of the terminations.", "The slab is bare and stoichiometric. A learned potential (PET-OMat) chose its cut and starting positions, from which r²SCAN+rVV10 relaxed it, with its middle held. A reconstruction may have been missed.", "The remaining notes are on the crystal's structure and ground state.", "r²SCAN+rVV10 puts Cu's and Ag's filled d levels too high, so such a compound's gap is typically 0.6 to 1.1 eV too narrow, and can close."], "values": {"mean_surface_energy_J_per_m2": 0.49, "ionisation_energy_eV": [4.74, 4.65], "electron_affinity_eV": [3.88, 3.79], "ionisation_energy_hse06_eV": [5.09, 5.0], "electron_affinity_hse06_eV": [3.63, 3.53], "mean_tensile_surface_stress_averaged_over_directions_N_per_m": 0.9, "outer_atoms_move_out_from_slab_middle_A": [{"Ag": -0.32}, {"Ag": -0.37}]}, "structure": {"cell": {"a": 6.277, "b": 6.322, "c": 6.339, "alpha": 112.53, "beta": 114.52, "gamma": 100.87}, "sites": [["Ag", "1a", 0, 0, 0], ["Ag", "1a", 0.4023, 0.3737, 0.0019], ["Ba", "1a", 0.2057, 0.6828, 0.5144], ["Ge", "1a", 0.6871, 0.1674, 0.4903], ["Se", "1a", 0.0421, 0.5291, 0.8887], ["S", "1a", 0.3405, 0.1977, 0.4896], ["S", "1a", 0.669, 0.1493, 0.1257], ["S", "1a", 0.7282, 0.8301, 0.5014]], "relaxed_in": "r²SCAN+rVV10", "starting_structure": "a calculated one from the Open Quantum Materials Database", "slab": {"atoms": 40, "thickness_A": 20.1, "surface_cell": {"a": 6.82, "b": 7.03, "gamma": 91.0}}}, "ground_state": {"method": "r²SCAN+rVV10", "program": "dft", "energy_above_hull_meV_per_atom": 2, "magnetic_order": "none"}, "run_times": {"this_property": ["The learned potential PET-OMat, first guess at the structure, which DFT may not use (8 atoms): 9 s on 4 vCPUs (AMD EPYC).", "The learned potential PET-OMat, screening and relaxations of candidate slabs, 5 runs (at most 128 atoms): from 63 s (1 face) to 3.8 min (13 faces) on 16 vCPUs (AMD EPYC), summing to 8.8 min.", "r²SCAN+rVV10 single point, 19 runs: from 10 s (8 atoms, 180 k-points) to 79 s (64 atoms, 15 k-points, cell with vacuum) on 16 vCPUs (AMD EPYC), summing to 11 min.", "r²SCAN+rVV10 relaxation in a fixed cell, 6 runs (cell with vacuum): from 39 s (24 atoms, 16 k-points, 6 steps) to 1.9 min (64 atoms, 12 k-points, 6 steps) on 16 vCPUs (AMD EPYC), summing to 7.0 min.", "r²SCAN+rVV10 single point with band energies, 3 runs (cell with vacuum): from 66 s (40 atoms, 20 k-points, bands at 20 k-points) to 2.5 min (64 atoms, 15 k-points, bands at 17 k-points) on 16 vCPUs (AMD EPYC), summing to 5.5 min.", "r²SCAN+rVV10 single point with band energies, 2 runs (8 atoms, bands at 1 k-point): 17 s (5×5×5 k-mesh) and 28 s (100 k-points) on 4 vCPUs.", "HSE06 single point with band energies (8 atoms, 100 k-points, bands at 2 k-points): 45 s on 16 vCPUs (AMD EPYC).", "HSE06 single point, 3 runs (cell with vacuum): from 70 s (24 atoms, 9 k-points) to 3.4 min (48 atoms, 6 k-points) on 16 vCPUs (AMD EPYC), summing to 6.0 min.", "Together these used 11 vCPU-hours.", "These runs were for 5 cuts of its faces together."]}}